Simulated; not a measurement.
{"formula": "In2GaPuI6", "space_group": "R3", "property": "band gap", "method": {"name": "HSE06, without phonons or spin–orbit coupling", "program": "dft", "known_error": "We have no test on such magnets, and in our tests on four magnetic dioxides of actinides HSE06 missed the measured gap by 0.3 eV on average."}, "notes": ["Whether the gap is direct is judged in the zone of the magnetic cell, which is twice as large as the crystal's primitive cell and folds its bands.", "Spin–orbit coupling, which is left out, splits a partly filled f shell, and may change this gap markedly.", "The remaining notes are on the crystal's structure and ground state.", "A partly filled 5f shell has several states in r²SCAN, and a calculation can end in one that is up to 0.1 eV per atom above the lowest, with another gap and another ranking of the magnetic orders.", "r²SCAN puts the filled 5f levels of plutonium too high and the empty ones too low, so the real gap may be much wider than r²SCAN's, as it was by 1.5 to 2 eV in our tests of three dioxides.", "r²SCAN+rVV10 can choose the wrong magnetic order, or give one to a crystal that really has none."], "caution": "The crystal's structure or ground state is in some doubt; see the notes after the results.", "values": {"band_gap_eV": 1.95, "gap_type": "indirect", "least_direct_gap_eV": 2.03, "band_gap_with_spin_orbit_eV": null}, "structure": {"cell": {"a": 8.482, "c": 20.75}, "sites": [["In", "3a", 0, 0, 0], ["In", "3a", 0, 0, 0.4879], ["Ga", "3a", 0, 0, 0.2031], ["Pu", "3a", 0, 0, 0.6969], ["I", "9b", 0.0001, 0.3951, 0.4429], ["I", "9b", 0.06, 0.6993, 0.273]], "relaxed_in": "r²SCAN+rVV10", "starting_structure": "a calculated one from the Alexandria database"}, "ground_state": {"method": "r²SCAN+rVV10", "program": "dft", "energy_above_hull_meV_per_atom": 79, "band_gap_eV": 0.82, "band_gap_with_spin_orbit_eV": 0.81, "magnetic_order": "antiferromagnetic", "kind_of_order_is_decided_in_this_method": false}, "notes_on_the_results": {"notes": ["HSE06 with spin–orbit coupling isn't set up here for magnets. The change that the coupling makes in r²SCAN+rVV10 would leave a gap of 1.94 eV, but what it does to this partly filled shell there needn't hold in HSE06.", "The remaining notes are on the crystal's structure and ground state.", "The ground state's moments on plutonium are the spins alone, without the orbital moments that spin–orbit coupling brings. The real moments on plutonium, and their order, may be quite different, or they may vanish.", "The magnetic order is undecided, since the lowest states are too close to rank with confidence.", "The gap depends on the order: in r²SCAN+rVV10 and on the same k-points, another state, with a net moment of 5.0 μB per formula unit, has a gap that is 0.08 eV narrower.", "In its magnetic order, a distortion strains the crystal by up to 0.2% and shifts atoms by up to 0.02 Å, which is averaged out in the structure that is given.", "The ground state's band edges weren't searched for again with spin–orbit coupling, so its gap with that may be too wide."]}, "run_times": {"this_property": ["HSE06 single point with band energies, 2 runs (20 atoms, 8 k-points, bands at 5 k-points, spin-polarised): 34 to 38 min each on 32 vCPUs (Intel Xeon).", "PBEsol+U single point, 2 runs (20 atoms, 4 k-points, spin-polarised): 43 s to 3.1 min each on 4 vCPUs (Intel Xeon).", "PBEsol+U search for the lowest filling of the orbitals (20 atoms, 4 k-points, spin-polarised, light settings): 9.1 min on 4 vCPUs (Intel Xeon).", "Together these used 39 vCPU-hours."]}}